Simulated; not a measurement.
{"formula": "C21H21ClO3Sn", "space_group": "R3", "property": "spin–orbit splittings at the band edges", "method": {"name": "r²SCAN with spin–orbit coupling", "program": "dft", "known_error": "In our tests on 11 semiconductors with no atom heavier than tellurium, r²SCAN's split-off energies were typically 5% under the measured ones (in Carrier and Wei, arXiv:cond-mat/0403409), while its gaps are usually too narrow, and its spin splittings have had only one test against measurement (Sakano et al., arXiv:1205.3005)."}, "notes": ["The bands, and so the gap, were made self-consistent with spin–orbit coupling, with no atom moved.", "Coordinates of k are in the reciprocal axes of the conventional cell.", "The remaining notes are on the crystal's structure and ground state.", "In a crystal of molecules, the gap in r²SCAN+rVV10 was typically 35 to 45% narrower than by G₀W₀ in our tests."], "structure": {"cell": {"a": 15.83, "c": 6.53}, "sites": [["Sn", "3a", 0, 0, -0.0041], ["H", "9b", -0.0014, 0.636, 0.0837], ["H", "9b", 0.0098, 0.546, 0.9409], ["H", "9b", 0.0284, 0.1442, 0.3513], ["H", "9b", 0.0061, 0.7884, 0.3293], ["H", "9b", 0.0863, 0.4958, 0.5621], ["H", "9b", 0.0827, 0.3786, 0.1134], ["H", "9b", 0.178, 0.7163, 0.482], ["C", "9b", 0.0103, 0.4667, 0.522], ["C", "9b", 0.0452, 0.6045, 0.0538], ["C", "9b", 0.1271, 0.3969, 0.9759], ["C", "9b", 0.1496, 0.0596, 0.0772], ["C", "9b", 0.1723, 0.026, 0.2543], ["C", "9b", 0.1663, 0.8204, 0.6775], ["C", "9b", 0.203, 0.7598, 0.6206], ["O", "9b", 0.065, 0.5695, 0.2379], ["Cl", "3a", 0, 0, 0.6331]], "relaxed_in": "r²SCAN+rVV10", "starting_structure": "a measured one from the Crystallography Open Database"}, "values": {"r²SCAN_gap_without_the_coupling_eV": 3.59, "r²SCAN_gap_with_the_coupling_eV": 3.59, "valence_top_at": "near k = (0, 0.96, 0.04)", "conduction_bottom_at": "zone-boundary point k = (0, 1, 0.5)", "valence_spin_splitting_meV": 0, "conduction_spin_splitting_meV": 0, "conduction_spin_splitting_coefficient_α_eV_Å": "under 0.05"}, "ground_state": {"method": "r²SCAN+rVV10", "program": "dft", "energy_above_hull_meV_per_atom": 231, "magnetic_order": "none"}, "notes_on_the_results": {"notes": ["Without the coupling, neither edge is a threefold level that lies clear of the other bands, so no split-off energy is given.", "Spins at the valence edge: the band's two branches lie within 1 meV of each other. The edge is a valley away from the k-points at which time reversal makes them meet, so it has no linear coefficient.", "Spins at the conduction edge: the band's two branches lie within 1 meV of each other. Near the zone-boundary point k = (0, 1, 0.5) they have no splitting that is linear in k, or one with a coefficient under 0.05 eV Å. The fit gives about 0.037, which is too small to be resolved here.", "The remaining notes are on the crystal's structure and ground state.", "Its volume ends 6% smaller than in the measured structure from which it began. The calculation leaves out thermal and zero-point expansion."]}, "run_times": {"this_property": ["r²SCAN single point (47 atoms, 28 k-points): 24 s on 4 vCPUs (Intel Xeon).", "r²SCAN single point (47 atoms, 112 k-points): 26 s on 16 vCPUs (Intel Xeon).", "r²SCAN single point with band energies, 3 runs (47 atoms, 28 k-points): from 8 s (bands at 19 k-points) to 21 s (bands at 27 k-points) on 16 vCPUs, summing to 43 s.", "r²SCAN+SOC single point with band energies (47 atoms, 28 k-points, with a search for the band edges over many further k-points): 66 s on 16 vCPUs (Intel Xeon).", "Together these used 38 vCPU-minutes."]}}